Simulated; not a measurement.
{"formula": "PrPdZn", "space_group": "P-62m", "property": "phonon spectrum", "method": {"name": "harmonic phonons by finite displacements in r²SCAN", "program": "Our DFT code for the forces and phonopy 4.13 for the interpolation, with our own scripts for the force constants and sums", "known_error": "In our tests on crystals that r²SCAN makes metals without moments, the entropy at 298 K was typically 2% from the measured one and at worst 13% too low (13 crystals), the highest optical frequency at Γ, without any longitudinal shift, typically 4% and at worst 14% (14), and the zone's boundary wasn't tested."}, "notes": ["The force constants are from frozen waves at 6 distinct wavevectors, on a superlattice that is at least 14 Å across.", "The electrons are smeared by 0.15 eV, which weakens any anomaly that comes from the Fermi surface.", "The sums over the modes are given whether or not the crystal survives to each temperature, and leave out anharmonicity, thermal expansion and the electrons' part.", "The sums also lack the part of the 4f electrons that are held in the core.", "The k-points can move a metal's low modes far: in our tests a denser mesh raised one by half in one metal, and made a large imaginary one real in another.", "An instability that the Fermi surface causes between the calculated wavevectors could be missed, as could a weak one to a uniform strain.", "The Debye temperature is that of a Debye spectrum with the same mean frequency, and can lie far from the usual one, which rests on the sound waves.", "The dispersion's lines are in the reciprocal axes of the conventional cell, and run from Γ up to the wave that doubles the primitive cell. A point with * is interpolated, which is least sure for the lowest branches, and can make a real mode imaginary.", "Our tests of these vibrations against measurement had no crystal with a partly filled 4f shell in the core.", "The remaining notes are on the crystal's structure and ground state.", "A real form can lie above another if it is made at high pressure or temperature. DFT can also misrank two forms, as r²SCAN puts rutile above anatase, and hcp Co above bcc.", "Pr is calculated as trivalent, with its 4f electrons held in the core, so their moment and levels are left out. Its PAW file is pslibrary's, regenerated with an added f projector that was set by agreement with VASP."], "caution": "The crystal's structure or ground state is in some doubt; see the notes after the results.", "values": {"has_imaginary_modes": false, "highest_frequency_cm-1": 162, "optical_frequencies_at_gamma_cm-1": [67, 67, 81, 81, 81, 88, 88, 88, 100, 102, 102, 111, 117, 117, 126, 126, 128, 128, 131, 132, 132, 140, 142, 160], "frequencies_at_zone_boundary_cm-1": {"L": [35, 60, 67, 72, 72, 78, 79, 80, 86, 89, 89, 96, 97, 102, 105, 108, 110, 111, 126, 129, 130, 132, 133, 138, 143, 146, 161], "M": [43, 45, 54, 54, 58, 75, 78, 80, 83, 85, 85, 98, 107, 109, 110, 117, 119, 122, 123, 127, 128, 130, 133, 133, 137, 142, 159], "A": [51, 64, 64, 71, 78, 78, 82, 88, 88, 91, 91, 96, 96, 102, 102, 107, 108, 108, 118, 123, 134, 134, 138, 143, 146, 146, 160]}, "dispersion_cm-1": {"(ζ, 0, 0)": {"ζ = 0": [0, 0, 0, 67, 67, 81, 81, 81, 88, 88, 88, 100, 102, 102, 111, 117, 117, 126, 126, 128, 128, 131, 132, 132, 140, 142, 160], "ζ = 1/4*": [22, 27, 47, 61, 64, 74, 77, 79, 84, 86, 89, 100, 103, 107, 115, 115, 117, 125, 125, 127, 127, 130, 132, 133, 138, 142, 160], "ζ = 1/2": [43, 45, 54, 54, 58, 75, 78, 80, 83, 85, 85, 98, 107, 109, 110, 117, 119, 122, 123, 127, 128, 130, 133, 133, 137, 142, 159]}, "(ζ, ζ, 0)": {"ζ = 0": [0, 0, 0, 67, 67, 81, 81, 81, 88, 88, 88, 100, 102, 102, 111, 117, 117, 126, 126, 128, 128, 131, 132, 132, 140, 142, 160], "ζ = 1/3*": [46, 49, 49, 61, 61, 62, 77, 77, 89, 91, 94, 94, 103, 106, 113, 113, 120, 120, 126, 128, 128, 131, 131, 131, 140, 140, 158], "ζ = 1/2": [43, 45, 54, 54, 58, 75, 78, 80, 83, 85, 85, 98, 107, 109, 110, 117, 119, 122, 123, 127, 128, 130, 133, 133, 137, 142, 159]}, "(0, 0, ζ)": {"ζ = 0": [0, 0, 0, 67, 67, 81, 81, 81, 88, 88, 88, 100, 102, 102, 111, 117, 117, 126, 126, 128, 128, 131, 132, 132, 140, 142, 160], "ζ = 1/4": [44, 44, 57, 68, 68, 79, 80, 80, 86, 86, 88, 90, 109, 109, 109, 110, 110, 120, 120, 127, 127, 130, 142, 142, 142, 145, 160], "ζ = 1/2": [51, 64, 64, 71, 78, 78, 82, 88, 88, 91, 91, 96, 96, 102, 102, 107, 108, 108, 118, 123, 134, 134, 138, 143, 146, 146, 160]}}, "density_of_states": {"bin_width_cm-1": 10, "percent_of_modes": [0, 0, 1, 2, 2, 4, 8, 10, 9, 8, 11, 11, 11, 12, 7, 1, 3]}, "mean_frequency_cm-1": 102, "mean_frequency_by_element_cm-1": {"Pr": 97, "Pd": 98, "Zn": 112}, "debye_temperature_of_the_mean_frequency_K": 196, "widest_gap_cm-1": 12, "branch_groups": [{"branches": 26, "range_cm-1": [0, 146], "kinetic_energy_percent": {"Pr": 34, "Pd": 33, "Zn": 33}}, {"branches": 1, "range_cm-1": [158, 162], "kinetic_energy_percent": {"Zn": 51, "Pd": 45}}], "zero_point_energy_meV_per_atom": 19.0, "vibrational_free_energy_meV_per_atom": {"50 K": 18, "100 K": 11, "200 K": -18, "298 K": -58, "600 K": -227, "1000 K": -511}, "vibrational_entropy_J_per_K_mol_atoms": {"50 K": 7.1, "100 K": 19.1, "200 K": 34.7, "298 K": 44.3, "600 K": 61.6, "1000 K": 74.3}, "isochoric_heat_capacity_J_per_K_mol_atoms": {"50 K": 13.0, "100 K": 20.7, "200 K": 23.8, "298 K": 24.4, "600 K": 24.8, "1000 K": 24.9}, "isochoric_specific_heat_at_298_K_J_per_g_K": 0.234, "mean_on_site_force_constant_N_per_m": {"Pr": 86, "Pd": 66, "Zn": 52}, "rms_displacement_along_one_axis_at_298_K_Å": {"Pr": 0.097, "Pd": 0.109, "Zn": 0.119}, "rms_displacement_along_one_axis_at_0_K_Å": {"Pr": 0.038, "Pd": 0.043, "Zn": 0.051}, "rms_displacement_by_axis_at_298_K_Å": {"Pr": {"c": 0.098, "perpendicular to c": 0.097}, "Pd": {"c": 0.109, "perpendicular to c": 0.109}, "Zn": {"c": 0.11, "perpendicular to c": 0.124}}}, "structure": {"cell": {"a": 7.441, "c": 3.984}, "sites": [["Pr", "3f", 0.4101, 0, 0], ["Pd", "1a", 0, 0, 0], ["Pd", "2d", "1/3", "2/3", 0.5], ["Zn", "3g", 0.7617, 0, 0.5]], "relaxed_in": "r²SCAN", "starting_structure": "a calculated one from the Materials Project"}, "ground_state": {"method": "r²SCAN", "program": "our DFT code", "energy_above_hull_meV_per_atom": 15, "magnetic_order_without_4f_moments": "none"}, "notes_on_the_results": {"notes": ["The zone's boundary is listed only where a wave doubles the cell. The softest mode there has 47% of its kinetic energy on Pd and 44% on Zn. Pd moves furthest.", "The remaining notes are on the crystal's structure and ground state.", "The crystal lies 15 meV per atom above another structure of this formula, one built by analogy with a form of LaPdZn, in space group Pnma."]}, "run_times": {"this_property": ["Our DFT code, r²SCAN single point (9 atoms, 768 k-points): 1.8 min on 4 vCPUs (Intel Xeon).", "Our DFT code, r²SCAN single point, 39 runs: from 63 s (9 atoms, 768 k-points) to 12 min (36 atoms, 192 k-points) on 16 vCPUs (Intel Xeon), summing to 2.9 h.", "phonopy, phonon spectrum and thermal properties from given force constants (9 atoms): 1 s on 4 vCPUs (AMD EPYC).", "phonopy, phonon density of states from given force constants (9 atoms): 1 s on 4 vCPUs (AMD EPYC).", "phonopy, phonon dispersion from given force constants (9 atoms): 1 s on 4 vCPUs (AMD EPYC).", "Together these used 46 vCPU-hours."]}}